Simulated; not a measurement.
{"formula": "Rb2BeGeCl6", "space_group": "R3m", "property": "effective masses", "method": {"name": "r²SCAN+rVV10 without spin–orbit coupling or phonons, as the bare bands' conductivity masses, averaged over each edge's carriers at 300 K", "program": "The DFT code and BoltzTraP2 26.3.1", "known_error": "In our tests against HSE06 with spin–orbit coupling, r²SCAN's mean masses were 8% off for the electrons of 12 semiconductors and 13% off for the holes of nine, which were mostly too light."}, "notes": ["A carrier's mass is the harmonic mean over directions.", "The distance to the next band is the least at one k-point, among the states within 0.1 eV of the edge.", "Coordinates of k are in the reciprocal axes of the conventional cell.", "The remaining notes are on the crystal's structure and ground state.", "The gap of a halide in r²SCAN+rVV10 is typically 25 to 35% too narrow, by our tests."], "structure": {"cell": {"a": 7.07, "c": 19.747}, "sites": [["Rb", "3a", 0, 0, 0], ["Rb", "3a", 0, 0, 0.4952], ["Be", "3a", 0, 0, 0.7039], ["Ge", "3a", 0, 0, 0.2436], ["Cl", "9b", 0.1689, 0.8311, 0.8494], ["Cl", "9b", 0.1775, 0.8225, 0.3604]], "relaxed_in": "r²SCAN+rVV10", "starting_structure": "a calculated one from the Alexandria database"}, "values": {"electron_mass_mₑ": 0.57, "electron_masses_by_direction_mₑ": {"in the ab plane": 0.6, "along c": 0.52}, "electron_density_of_states_mass_mₑ": 0.96, "effective_density_of_conduction_states_at_300_K_per_cm3": 2.3e+19, "conduction_bottom_at": "zone-boundary point k = (0, 0, 1.5)", "distance_to_the_next_conduction_band_eV": 1.1, "hole_mass_mₑ": 2.7, "hole_masses_by_direction_mₑ": {"in the ab plane": 3.2, "along c": 2.0}, "hole_density_of_states_mass_mₑ": 9.8, "effective_density_of_valence_states_at_300_K_per_cm3": 7.7e+20, "valence_top_at": "near k = (0.22, 0.28, 1.44)", "distance_to_the_next_valence_band_eV": 1.32}, "ground_state": {"method": "r²SCAN+rVV10", "program": "dft", "energy_above_hull_meV_per_atom": 55, "magnetic_order": "none"}, "notes_on_the_results": {"notes": ["The remaining notes are on the crystal's structure and ground state.", "The crystal's relaxation began in space group R3 with 10 atoms in the primitive cell, and ended within 0.03 Å of the higher symmetry of space group R3m."]}, "run_times": {"this_property": ["r²SCAN+rVV10 single point with band energies, 2 runs (10 atoms, 50 k-points): 12 s (bands at 1 k-point) and 26 s (bands at 40 k-points) on 4 vCPUs (Intel Xeon).", "r²SCAN+rVV10 single point with band energies, 4 runs (10 atoms, 50 k-points): from 17 s (bands at 291 k-points) to 26 s (bands at 320 k-points) on 16 vCPUs, summing to 87 s.", "BoltzTraP2, band interpolation and Boltzmann transport (10 atoms, 2 bands, 556 irreducible k-points): 4 s on 4 vCPUs (AMD EPYC).", "Together these used 26 vCPU-minutes."]}}